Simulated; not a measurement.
{"formula": "GeSi", "crystal": "ordered SiGe", "space_group": "F-43m", "property": "how much a point defect lowers the lattice thermal conductivity", "of": {"defect": "W between the atoms", "charge": 0, "unpaired_electrons": 0, "masses_amu": {"W": 183.8}, "1e20_per_cm3_as_percent_of_the_atoms": 0.21}, "series": ["Defects between the atoms in ordered SiGe, at a charge of 0, as scatterers of heat", "W between the atoms in ordered SiGe, at each charge, as a scatterer of heat", "W between the atoms in different crystals, at a charge of 0, as a scatterer of heat"], "method": {"programs": "VASP 6.6.1 for the forces, phono3py 4.13 for three-phonon scattering and the Boltzmann equation, FourPhonon 1.3 for four-phonon scattering, and our own scripts for the sum over the three lowest branches, isotope scattering (by Tamura's formula), relaxations, force constants and T-matrix", "steps": ["The defect's spin and starting structure were taken from a separate search of ours in VASP, among several structures. By that search's energies in r²SCAN, set against HSE06's band edges, this is its stable charge for Fermi levels from 0.33 to 1.09 eV above the valence-band top, in a gap of 1.09 eV.", "It was relaxed in r²SCAN in supercells of 64 and 216 sites, and from r²SCAN's structure in HSE06 and in PBEsol in 64, each at that method's own lattice constants. Since one k-point can distort a defect in the small supercell, r²SCAN relaxed it there with 4 symmetric ones, and the force that one alone then leaves was taken out of the other two methods' relaxations. Its distances and stretching constants are given for the large supercell in r²SCAN, and for the small one in the other two.", "In each of those, force constants were calculated for the guest and its first neighbours, and for any far-moved or spin-bearing atoms and their neighbours, by moves of ±0.02 Å, with symmetry used for equivalent atoms. HSE06 and PBEsol take the change from the small supercell to the large one from r²SCAN. Further out, to about 11 Å, the change in the force constants comes from the defect's strain and the pure crystal's third-order constants.", "Each phonon's rate of scattering is the T-matrix's, which holds to all orders for one defect in an endless crystal (after Mingo and others, 2010). It's averaged over the defect's orientations, multiplied by the concentration, and added to the phonon's other rates. A rate that is given for a frequency is a weighted mean over the phonons within about 12% of it, each scaled to it as the fourth power (or within about 20% and as the square, for the pure crystal's). So near a sharp resonance it can be far from the rate at that very frequency. Mass and bonds interfere, so their separate parts don't add up to the whole. A resonance here is a frequency at which one scattering channel's phase shift rises through an odd multiple of π/2, where that channel scatters as strongly as it can. It may be sharp or very broad, and is counted only if the shift goes on by at least 0.1π before it falls back. The shifts are found with the crystal's spectrum smoothed over about 0.2% of its highest frequency, so a resonance that needs a sharper feature of that spectrum, such as a flat band's edge, isn't counted. In 200 tests on coarser grids of frequencies and wavevectors, 96% gave the same result within 3%. In the others the lowest resonance moved by up to 60%, or was found on only one grid.", "The pure crystal was relaxed in each method, at 0 K and with no thermal expansion. HSE06's was relaxed in r²SCAN with the hybrid's change in the forces and stress added, as found in a supercell of 64 atoms.", "Its harmonic force constants come from moving each atom by ±0.02 Å, in r²SCAN in a supercell of 216 atoms. HSE06's and PBEsol's are those, plus the method's own difference from r²SCAN in 64 atoms. Each supercell has one k-point, away from Γ, and a cutoff of 420 eV. The host's Ge has its d shell in the PAW core. The dipoles' long-range part has VASP's Born charges in PBEsol, and the electronic permittivity in r²SCAN from our DFT code.", "Its third- and fourth-order constants were fitted to the forces in small, randomly shaken supercells, in r²SCAN and in PBEsol. HSE06 has no fit of its own. It takes r²SCAN's, with the third order multiplied by 1.01, the ratio of the two methods' cubic forces in one shaken supercell.", "The conductivity is the lattice's alone, with three-phonon, four-phonon and natural isotope scattering, and is a mean over directions unless one is named. Relaxation times were summed over a mesh of 29,791 wavevectors, except in the three lowest branches, which our own script summed over 6,000 distinct ones that crowd towards Γ. There the three- and four-phonon rates are interpolated, with the three-phonon ones near Γ calculated on meshes two and four times as fine. For longer waves than were calculated, both are taken to fall as the square of the frequency. What the full solution of the Boltzmann equation adds to the relaxation times' result was taken from a mesh of 9,261 wavevectors, and the tunnelling between branches was added."], "known_error": "This method missed our pass mark against measurements at 300 K. For 11 impurities that give few free carriers, r²SCAN's added thermal resistivity is typically off by a factor of 1.6, either way, where the mark was 1.5. The worst three are off by 2.5 to 3, and the conductivity itself typically by 22%. Of 21 pairs of their samples that differ clearly, 15 are in the right order. A twelfth impurity gave no result. No interstitial is in that check. The change in the force constants is cut off beyond the nearest atoms, in every method alike. Against r²SCAN's own forces for a frozen sound wave, on ten dopants, that put the bonds' part of the scattering off by about 10% in the middle of the acoustic band, and by a typical factor of 1.5 (2.7 at worst) at the lowest frequencies tested, either way. Against published calculations of 12 defects, r²SCAN's added resistivity is within 40% for nine. For three shallow dopants it's about two to four times smaller than theirs, which we haven't explained."}, "results": {"r²SCAN": {"mean_conductivity_at_300_K_W_per_m_K": {"pure": 128, "1e17 per cm³": 127, "1e18 per cm³": 120, "1e19 per cm³": 84.0, "1e20 per cm³": 34.9, "1e21 per cm³": 12.7}, "defects_per_cm3_that_lower_it_by": {"a tenth": 1.7e+18, "half": 2.3e+19}, "with_1e20_defects_per_cm3": {"fall_at_300_K_percent": 73, "added_thermal_resistivity_at_300_K_m_K_per_kW": 21, "conductivity_at_300_K_with_part_of_the_scattering_W_per_m_K": {"the change of the bonds alone, as if the guest had no mass": 58.5}, "other_conductivities_W_per_m_K": {"at 200 K": {"pure": 194, "with_defects": 48.6}, "at 400 K": {"pure": 95.0, "with_defects": 28.6}, "at 600 K": {"pure": 61.1, "with_defects": 22.0}, "with boundaries that limit free paths to 20 nm, at 300 K": {"pure": 10.5, "with_defects": 6.35}, "with boundaries that limit free paths to 100 nm, at 300 K": {"pure": 29.5, "with_defects": 11.0}, "with boundaries that limit free paths to 1000 nm, at 300 K": {"pure": 73.1, "with_defects": 18.1}}, "below_which_half_of_the_heat_is_carried_by_relaxation_times_at_300_K": {"frequency_THz": {"pure": 2.1}, "free_path_nm": {"pure": 780}}, "mean_scattering_rates_of_phonons_at_300_K_per_ns": {"0.5 THz": {"in_the_pure_crystal": 0.74}, "1 THz": {"in_the_pure_crystal": 1.9}, "1.5 THz": {"in_the_pure_crystal": 2.6}, "2 THz": {"in_the_pure_crystal": 4.0}, "3 THz": {"in_the_pure_crystal": 22}, "4 THz": {"in_the_pure_crystal": 33}}}, "lowest_resonance": {"frequency_THz": 4.4}, "the_guest's_neighbours": [{"to": "1 Si", "distance_Å": 2.44, "stretching_constant_eV_per_Å2": 6.3}, {"to": "3 Si", "distance_Å": 2.46, "stretching_constant_eV_per_Å2": 6.3}, {"to": "6 Ge", "distance_Å": 2.83, "stretching_constant_eV_per_Å2": 3.0}], "principal_stiffnesses_against_moving_that_atom_alone_eV_per_Å2": {"W": [16.3, 16.3, 16.3]}}, "HSE06": {"mean_conductivity_at_300_K_W_per_m_K": {"pure": 133, "1e17 per cm³": 132, "1e18 per cm³": 125, "1e19 per cm³": 87.2, "1e20 per cm³": 36.7, "1e21 per cm³": 13.5}, "defects_per_cm3_that_lower_it_by": {"a tenth": 1.7e+18, "half": 2.3e+19}, "with_1e20_defects_per_cm3": {"fall_at_300_K_percent": 72, "added_thermal_resistivity_at_300_K_m_K_per_kW": 20, "conductivity_at_300_K_with_part_of_the_scattering_W_per_m_K": {"the change of the bonds alone, as if the guest had no mass": 59.4}, "other_conductivities_W_per_m_K": {"at 200 K": {"pure": 203, "with_defects": 51.6}, "at 400 K": {"pure": 99.5, "with_defects": 30.0}, "at 600 K": {"pure": 64.4, "with_defects": 23.1}, "with boundaries that limit free paths to 20 nm, at 300 K": {"pure": 10.7, "with_defects": 6.46}, "with boundaries that limit free paths to 100 nm, at 300 K": {"pure": 30.5, "with_defects": 11.2}, "with boundaries that limit free paths to 1000 nm, at 300 K": {"pure": 75.5, "with_defects": 18.3}}, "below_which_half_of_the_heat_is_carried_by_relaxation_times_at_300_K": {"frequency_THz": {"pure": 2.2}, "free_path_nm": {"pure": 810}}, "mean_scattering_rates_of_phonons_at_300_K_per_ns": {"0.5 THz": {"in_the_pure_crystal": 0.68}, "1 THz": {"in_the_pure_crystal": 1.9}, "1.5 THz": {"in_the_pure_crystal": 2.6}, "2 THz": {"in_the_pure_crystal": 3.8}, "3 THz": {"in_the_pure_crystal": 22}, "4 THz": {"in_the_pure_crystal": 30}}}, "lowest_resonance": {"frequency_THz": 4.5}, "the_guest's_neighbours": [{"to": "4 Si", "distance_Å": 2.45, "stretching_constant_eV_per_Å2": 6.1}, {"to": "6 Ge", "distance_Å": 2.82, "stretching_constant_eV_per_Å2": 3.2}], "principal_stiffnesses_against_moving_that_atom_alone_eV_per_Å2": {"W": [16.5, 16.5, 16.5]}}, "PBEsol": {"mean_conductivity_at_300_K_W_per_m_K": {"pure": 107, "1e17 per cm³": 107, "1e18 per cm³": 101, "1e19 per cm³": 72.4, "1e20 per cm³": 32.2, "1e21 per cm³": 12.1}, "defects_per_cm3_that_lower_it_by": {"a tenth": 1.8e+18, "half": 2.7e+19}, "with_1e20_defects_per_cm3": {"fall_at_300_K_percent": 70, "added_thermal_resistivity_at_300_K_m_K_per_kW": 22, "conductivity_at_300_K_with_part_of_the_scattering_W_per_m_K": {"the change of the bonds alone, as if the guest had no mass": 49.1}, "other_conductivities_W_per_m_K": {"at 200 K": {"pure": 168, "with_defects": 45.1}, "at 400 K": {"pure": 77.5, "with_defects": 26.2}, "at 600 K": {"pure": 48.1, "with_defects": 19.7}, "with boundaries that limit free paths to 20 nm, at 300 K": {"pure": 9.7, "with_defects": 5.87}, "with boundaries that limit free paths to 100 nm, at 300 K": {"pure": 26.1, "with_defects": 10.0}, "with boundaries that limit free paths to 1000 nm, at 300 K": {"pure": 61.0, "with_defects": 16.3}}, "below_which_half_of_the_heat_is_carried_by_relaxation_times_at_300_K": {"frequency_THz": {"pure": 1.9}, "free_path_nm": {"pure": 840}}, "mean_scattering_rates_of_phonons_at_300_K_per_ns": {"0.5 THz": {"in_the_pure_crystal": 0.9}, "1 THz": {"in_the_pure_crystal": 2.1}, "1.5 THz": {"in_the_pure_crystal": 2.7}, "2 THz": {"in_the_pure_crystal": 7.5}, "3 THz": {"in_the_pure_crystal": 34}, "4 THz": {"in_the_pure_crystal": 35}}}, "lowest_resonance": {"frequency_THz": 4.2}, "the_guest's_neighbours": [{"to": "4 Si", "distance_Å": 2.46, "stretching_constant_eV_per_Å2": 6.2}, {"to": "6 Ge", "distance_Å": 2.82, "stretching_constant_eV_per_Å2": 2.9}], "principal_stiffnesses_against_moving_that_atom_alone_eV_per_Å2": {"W": [15.4, 15.4, 15.4]}}}, "structure": {"host": {"cell_in_Å": {"r²SCAN": {"a": 5.553}, "HSE06": {"a": 5.546}, "PBEsol": {"a": 5.56}}, "sites_in_r²SCAN": [["Ge", "4a", 0.0, 0.0, 0.0], ["Si", "4c", 0.25, 0.25, 0.25]], "starting_structure": "a calculated one from the Materials Project"}, "the_guest's_place_in_r²SCAN_as_fractions_of_the_cell": [0.001, 0.001, 0.499], "nearby_atoms_in_r²SCAN_in_Å_from_the_guest_with_x_along_a_and_y_in_the_plane_of_a_and_b": [["W", 0.0, 0.0, 0.0], ["Si", 1.41, 1.41, -1.41], ["Si", -1.42, 1.41, 1.42], ["Si", 1.41, -1.42, 1.42], ["Si", -1.42, -1.42, -1.41], ["Ge", 0.0, 0.0, 2.83], ["Ge", -2.83, 0.0, 0.0], ["Ge", 0.0, 2.83, 0.0], ["Ge", 0.0, -2.83, 0.0], ["Ge", 2.83, 0.0, 0.0], ["Ge", 0.0, 0.0, -2.83]]}, "notes": {"on all the methods": ["These values are for this defect alone, spread at random, with no clusters or precipitates. The higher concentrations may be far more than the crystal can dissolve.", "Spin–orbit coupling is left out.", "In r²SCAN, the added resistivity at 1e20 per cm³ changes by 1.7% without the finest mesh of wavevectors, by relaxation times.", "In the small supercell, one k-point leaves a force of up to 0.24 eV/Å in r²SCAN on the structure that was relaxed with several. So the defect feels its periodic images strongly there, and the other methods' differences from r²SCAN are less sure.", "The real material's atoms are disordered, which scatters phonons strongly. This ordered model conducts much better, so a defect lowers its conductivity by a larger share.", "The pure crystal's own force constants and scattering rates were calculated once beforehand, in 105 core-hours, which the runs below leave out."], "on PBEsol": ["Force constants that should be equal differ from their mean by up to 0.42 eV/Å², or 3.4% of a host atom's stiffness, so they are rough.", "Left free, it lost some of the symmetry of r²SCAN's structure in the small supercell, but gained only 1 meV by that. The single k-point lacks that symmetry too and is the likely cause, so it was relaxed again with the symmetry held, and that is the structure used."]}, "run_times": ["r²SCAN relaxation in VASP, 2 runs (65 to 217 atoms): 323 to 555 s each on 32 vCPUs (AMD EPYC, Intel Xeon).", "r²SCAN relaxation in VASP (65 atoms): 96 s on 16 vCPUs (AMD EPYC).", "r²SCAN force constants in VASP (65 atoms): 494 s on 16 vCPUs (AMD EPYC).", "the change in the force constants, and the supercell's stability, 4 runs: 2 s each on 4 vCPUs (AMD EPYC).", "r²SCAN force constants in VASP, 3 runs (217 atoms): 1,915 to 2,075 s each on 32 vCPUs (AMD EPYC).", "the T-matrix, and the Boltzmann equation in phono3py, 3 runs: 284 to 362 s each on 16 vCPUs (AMD EPYC, Intel Xeon).", "the scattering's phase shifts, for any resonances, 3 runs: 74 to 97 s each on 16 vCPUs (AMD EPYC).", "HSE06 relaxation in VASP (65 atoms): 322 s on 16 vCPUs (AMD EPYC).", "HSE06 force constants in VASP (65 atoms): 1,471 s on 16 vCPUs (AMD EPYC).", "PBEsol relaxation in VASP, 2 runs (65 atoms): 76 to 100 s each on 16 vCPUs (Intel Xeon).", "PBEsol force constants in VASP (65 atoms): 257 s on 16 vCPUs (AMD EPYC)."]}